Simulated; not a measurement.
{"formula": "MgZn4O5", "space_group": "P3m1", "property": "surface energy and band edges", "of": {"face": "(1 0 -1 1)", "terminations": ["O, with Mg at 0.21 Å, O at 0.56 Å and Mg at 0.77 Å beneath it as cut", "O, with Zn at 0.35 Å, O at 0.56 Å, Zn at 0.91 Å and Zn at 1.00 Å beneath it as cut"]}, "method": {"name": "r²SCAN on a slab", "program": "dft"}, "notes": ["The cut isn't flat, but goes round some atoms.", "The cut breaks 10.6 Zn–O (1.97 to 1.98 Å) and 2.4 Mg–O (1.96 Å) bonds per nm², for the two new faces together.", "The slab's two sides differ, so its energy and stress are their means, and any pair of numbers is in the order of the terminations.", "The slab is bare and stoichiometric. A learned potential (PET-OMat) chose its cut.", "The remaining notes are on the crystal's structure and ground state.", "The gap of an oxide of Zn, Cd, In or tetravalent Sn in r²SCAN is often half the real one."], "caution": "Some of these results are doubtful; see the notes after them.", "structure": {"cell": {"a": 3.245, "c": 25.895}, "sites": [["Mg", "1a", 0, 0, 0], ["Mg", "1a", 0, 0, 0.1993], ["Zn", "1a", 0, 0, 0.3981], ["Zn", "1a", 0, 0, 0.5985], ["Zn", "1a", 0, 0, 0.799], ["Zn", "1b", "1/3", "2/3", 0.0984], ["Zn", "1b", "1/3", "2/3", 0.2978], ["Zn", "1b", "1/3", "2/3", 0.4983], ["Zn", "1b", "1/3", "2/3", 0.6988], ["Zn", "1b", "1/3", "2/3", 0.8992], ["O", "1a", 0, 0, 0.1229], ["O", "1a", 0, 0, 0.3215], ["O", "1a", 0, 0, 0.522], ["O", "1a", 0, 0, 0.7224], ["O", "1a", 0, 0, 0.9235], ["O", "1b", "1/3", "2/3", 0.0221], ["O", "1b", "1/3", "2/3", 0.2214], ["O", "1b", "1/3", "2/3", 0.4218], ["O", "1b", "1/3", "2/3", 0.6222], ["O", "1b", "1/3", "2/3", 0.8227]], "relaxed_in": "r²SCAN", "starting_structure": "a calculated one from the Materials Project", "slab": {"atoms": 120, "thickness_A": 16.8, "surface_cell": {"a": 3.25, "b": 26.1, "gamma": 86.4}}}, "values": {"mean_surface_energy_J_per_m2": null, "ionisation_energy_eV": null, "electron_affinity_eV": null}, "ground_state": {"method": "r²SCAN", "program": "dft", "energy_above_hull_meV_per_atom": 22, "magnetic_order": "none"}, "notes_on_the_results": {"notes": ["As cut, the slab has an electric field inside, from a polar cut or from charge that passes between its sides, and it wasn't relaxed. Another termination of this face needn't have one. Such a field tilts a slab's levels, and makes its energy depend on its thickness. So its figures are unreliable, and none is given as a value."], "on_the_method": {"known_error": "None applies, since it gives no value."}}, "run_times": {"this_property": ["The learned potential PET-OMat, first guess at the structure, which DFT may not use (20 atoms): 8 s on 4 vCPUs (AMD EPYC).", "The learned potential PET-OMat, screening and relaxations of candidate slabs, 8 runs: from 7 s (at most 128 atoms) to 4.1 min (at most 200 atoms, 5 faces) on 16 vCPUs, summing to 12 min.", "r²SCAN single point, 16 runs: from 20 s (80 atoms, 4 k-points, cell with vacuum) to 7.7 min (120 atoms, 51 k-points, cell with vacuum) on 16 vCPUs (AMD EPYC), summing to 44 min.", "r²SCAN single point, 3 runs (20 atoms): from 28 s (63 k-points) to 29 s (60 k-points) on 4 vCPUs (AMD EPYC), summing to 86 s.", "r²SCAN single point, 2 runs (220 atoms, 30 k-points, cell with vacuum): 11 min each on 32 vCPUs (AMD EPYC).", "r²SCAN single point, 3 runs: from 13 s (20 atoms, 63 k-points) to 2.8 min (80 atoms, 7 k-points, cell with vacuum) on 4 vCPUs, summing to 3.8 min.", "r²SCAN single point (140 atoms, 4 k-points, cell with vacuum): 53 s on 16 vCPUs (AMD EPYC).", "r²SCAN relaxation in a fixed cell (80 atoms, 5 k-points, cell with vacuum, 4 steps): 2.5 min on 4 vCPUs (Intel Xeon 6975P-C).", "r²SCAN relaxation in a fixed cell (140 atoms, 3 k-points, cell with vacuum, 4 steps): 1.7 min on 16 vCPUs (AMD EPYC).", "r²SCAN relaxation in a fixed cell, 2 runs (cell with vacuum): 81 s (120 atoms, 5 k-points, 5 steps) and 2.1 min (220 atoms, 3 k-points, 4 steps) on 16 vCPUs (AMD EPYC).", "r²SCAN single point with band energies, 2 runs (cell with vacuum): 2.7 min (120 atoms, 7 k-points, bands at 16 k-points) and 7.5 min (220 atoms, 4 k-points, bands at 14 k-points) on 16 vCPUs (AMD EPYC).", "r²SCAN single point with band energies, 2 runs (20 atoms, bands at 1 k-point): 9 s (49 k-points) and 21 s (144 k-points) on 4 vCPUs (AMD EPYC).", "HSE06 single point (20 atoms, 144 k-points): 56 s on 16 vCPUs (Intel Xeon 6975P-C).", "HSE06 single point, 2 runs (cell with vacuum): 2.8 min (80 atoms, 4 k-points) and 6.1 min (140 atoms, 3 k-points) on 16 vCPUs (AMD EPYC).", "Together these used 34 vCPU-hours.", "These runs were for 7 cuts of its faces together."]}}